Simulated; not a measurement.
{"formula": "TiGeTe4", "space_group": "Cmc2_1", "property": "large polarons", "method": {"name": "r²SCAN+rVV10, by Fröhlich's model and Feynman's solution of it, from the band masses, the Born charges and the vibrations at Γ, with the response to a field in r²SCAN", "program": "dft", "known_error": "In our tests on six simple semiconductors and halides, the electrons' coupling lay within 20% of the value that follows from measurements in five (listed by Devreese, arXiv:cond-mat/0004497) and was half of it in CuCl (whose measured phonon we took from memory), and holes, edges of d or f bands and compounds of Pb, Bi or Po weren't tested."}, "notes": ["Spin–orbit coupling is left out. Where an edge is made of the levels of Te, other than s levels, it can change that carrier's mass severalfold, and the other values change with the mass.", "Masses are in electron masses, at the polar phonons' energy from each band edge, and α is the Fröhlich coupling. The model leaves out short-range forces, which can trap a carrier whatever its α.", "Here k is in the reciprocal vectors of the cell that is given."], "caution": "Some of these results are doubtful; see the notes after them.", "structure": {"cell": {"a": 3.906, "b": 16.006, "c": 10.859}, "sites": [["Ti", "4a", 0, 0.1544, 0], ["Ge", "4a", 0, 0.2696, 0.1838], ["Te", "4a", 0, 0.1206, 0.7272], ["Te", "4a", 0, 0.2254, 0.4241], ["Te", "4a", 0, 0.3952, 0.6853], ["Te", "4a", 0, 0.4754, 0.4659]], "relaxed_in": "r²SCAN+rVV10", "starting_structure": "a calculated one, made by putting other elements into a structure from the Materials Project or the Crystallography Open Database and relaxing it with the learned potential PET-OMat"}, "values": {"electron_frohlich_coupling": 0.219, "electron_polaron_binding_meV": 3.4, "electron_polaron_mass_m_e": 0.49, "hole_frohlich_coupling": 0.253, "hole_polaron_binding_meV": 4.0, "hole_polaron_mass_m_e": 0.53, "mean_longitudinal_polar_phonon_meV": 16}, "ground_state": {"method": "r²SCAN+rVV10", "program": "dft", "energy_above_hull_meV_per_atom": 8, "magnetic_order": "none"}, "notes_on_the_results": {"notes": ["ε∞ is 16.92 and ε₀ is 20.7, and 1/ε∞ − 1/ε₀, as a mean over directions, is 0.0104. The longitudinal polar modes that screen most lie between 6 and 27 meV. One mean stands for them only roughly.", "Electrons, at the zone-boundary point k = (0, 0, 0.5): the conductivity mass is 0.47, and α uses ⟨√m⟩² = 0.49, over 2 bands. Summed over the polar modes, α is 0.22, and with a mean phonon of 16 meV the length √(ħ/2mω) is 22.3 Å. The polaron is bound by 3.4 meV, and its mass is 0.49. With the band's anisotropy, the coupling is taken to add to the polaron's mass as α = 0.25 would in a round band. By direction and band, the masses run from about 0.29 to 1.3 or more, so one mass stands for them only roughly.", "Holes, at the zone-boundary point k = (0, 1, 0): the conductivity mass is 0.50, and α uses ⟨√m⟩² = 0.59. Summed over the polar modes, α is 0.25, and with a mean phonon of 16 meV the length √(ħ/2mω) is 20.2 Å. The polaron is bound by 4.0 meV, and its mass is 0.53. With the band's anisotropy, the coupling is taken to add to the polaron's mass as α = 0.30 would in a round band. By direction and band, the masses run from about 0.22 to 1.2 or more, so one mass stands for them only roughly.", "With so narrow a calculated gap, ε∞ and a light band's mass can be far off, and the polarons' values with them.", "The remaining notes are on the crystal's structure and ground state.", "In r²SCAN+rVV10, a gap as narrow as this crystal's is often half the real one, or less."]}, "run_times": {"this_property": ["r²SCAN+rVV10 finite-difference Γ-point phonons with their ground state (12 atoms, 120 k-points): 4.7 min on 16 vCPUs (Intel Xeon).", "r²SCAN DFPT permittivity and Born charges with their ground state (12 atoms, 120 k-points, 675-point k-mesh for the density and further k-points of its own for the field's response): 7.5 min on 16 vCPUs (Intel Xeon).", "r²SCAN+rVV10 single point with band energies, 2 runs (12 atoms, 80 k-points, bands at 56 k-points): 35 s each on 16 vCPUs (Intel Xeon).", "r²SCAN+rVV10 single point with band energies, 3 runs (12 atoms, 80 k-points): from 41 s (bands at 7 k-points) to 49 s (bands at 10 k-points) on 4 vCPUs (Intel Xeon), summing to 2.2 min.", "Together these used 3.7 vCPU-hours."]}}